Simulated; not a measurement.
{"formula": "Ca3Co4Ga2", "space_group": "C2/m", "property": "plasma frequency and Fermi velocity", "method": {"name": "r²SCAN", "program": "The DFT code and BoltzTraP2 26.3.1", "known_error": "In our tests on 28 metals, its plasma frequencies missed the measured ones by 13% in the median and were mostly too high, most of all in the magnets Fe and FeSn, at 1.7 and 2.6 times the measured."}, "notes": ["BoltzTraP2 interpolated the bands from 2664 irreducible k-points. The sums over the Fermi surface are at 300 K, without spin–orbit coupling. The plasma frequency is Drude's, unscreened. All electrons are taken to have one mean free path λ, which isn't calculated. Correlations that make electrons heavier are left out.", "These are the figures of the magnetic order that is given, and can change much with that order.", "The remaining notes are on the crystal's structure and ground state.", "r²SCAN puts the magnetic metals Cr, Fe and Co too low in energy beside many of their compounds, so one that has been made can seem unstable, most of all where that element is among its competing phases.", "r²SCAN can give a metal moments that are too large, or that the real one lacks, and can choose the wrong order."], "caution": "The crystal's structure or ground state is in some doubt; see the notes after the results.", "structure": {"cell": {"a": 10.455, "b": 4.179, "c": 8.151, "beta": 107.28}, "sites": [["Ca", "2a", 0, 0, 0], ["Ca", "4i", 0.3752, 0, 0.6227], ["Co", "4i", 0.0851, 0, 0.6332], ["Co", "4i", 0.2399, 0, 0.9214], ["Ga", "4i", 0.3211, 0, 0.2329]], "relaxed_in": "r²SCAN", "starting_structure": "a calculated one from the Open Quantum Materials Database"}, "values": {"plasma_frequency_eV": 3.26, "rms_fermi_velocity_1e5_m_per_s": 4.66, "resistivity_times_mean_free_path_1e-16_ohm_m2": 25.5, "lowest_plasma_frequency_eV": 1.62, "highest_plasma_frequency_eV": 4.78, "resistivity_times_mean_free_path_along_best_axis_1e-16_ohm_m2": 12.8, "resistivity_times_mean_free_path_along_worst_axis_1e-16_ohm_m2": 79.2, "spin_polarisation_of_current_percent": 84}, "ground_state": {"method": "r²SCAN", "program": "dft", "energy_above_hull_meV_per_atom": 128, "magnetic_order": "ferromagnetic", "kind_of_order_is_decided_in_this_method": false}, "notes_on_the_results": {"notes": ["The plasma frequency is 4.78 eV along b, 2.54 at 20° from the normal to the ab plane and 1.62 at 11° from [10−1], with a root mean square of 3.26.", "The resistivity times λ is 12.8 × 10⁻¹⁶ Ω m² along b, 37.0 at 22° from the normal to the ab plane and 79.2 at 9° from [10−1], with a harmonic mean of 25.5.", "The mean plasma frequency is 3.13 eV for the majority spin and 0.93 eV for the minority spin, which add in squares. In these sums the two spins have 0.21 and 0.15 states per eV and atom, with root-mean-square velocities of 5.83 and 2.08 × 10⁵ m/s. With one relaxation time, the current's spin polarisation is 84%, in favour of the majority spin.", "The remaining notes are on the crystal's structure and ground state.", "The magnetic order is undecided, since the lowest states are too close to rank with confidence."]}, "run_times": {"this_property": ["r²SCAN single point with band energies, 11 runs (9 atoms, 576 k-points, spin-polarised): from 30 s (bands at 134 k-points) to 71 s (bands at 666 k-points) on 16 vCPUs, summing to 8.2 min.", "BoltzTraP2, band interpolation and Boltzmann transport, 4 runs (9 atoms): from 8 s (10 bands, 134 irreducible k-points) to 53 s (11 bands, 2,664 irreducible k-points) on 4 vCPUs (AMD EPYC), summing to 82 s.", "Together these used 2.3 vCPU-hours."]}}